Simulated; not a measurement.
{"formula": "KCaF3", "space_group": "Pnma", "property": "point defect", "of": {"defect": "interstitial K"}, "method": {"name": "HSE06 supercell at one k-point, with the atoms held where r²SCAN left them after a search in PBEsol, and corrected for its size", "program": "VASP 6.6.1, with our DFT code for the band gap and the permittivities, and pydefect 0.10.1 for the correction"}, "notes": ["Charges from +1 to −1 were calculated, in a supercell of 80 atoms whose images lie 12.2 Å apart. There, at one mean-value k-point, away from Γ, VASP relaxed six defect structures with PBEsol, and then, with r²SCAN, the best at each charge that the defect held. A relaxation stops, often at its first step in the second functional, once it is predicted to gain under 4 meV more in the first or 8 meV in the second, and that gain is counted. One that runs out of steps may have up to 50 meV left. The size correction (after Kumagai and Oba) uses a static permittivity of 7.2 to 10.0 by axis.", "Only its likeliest places were calculated, so a lower one may have been missed. Only the nearest neighbours are listed, so longer bonds may be left out.", "The remaining notes are on the crystal's structure and ground state.", "The gap of a halide in r²SCAN is typically 25 to 35% too narrow, by our tests."], "caution": "Some of these results are doubtful; see the notes after them.", "structure": {"cell": {"a": 6.227, "b": 8.697, "c": 6.113}, "sites": [["K", "4c", 0.0422, 0.25, 0.4891], ["Ca", "4a", 0, 0, 0], ["F", "4c", 0.4719, 0.25, 0.5831], ["F", "8d", 0.2096, 0.5443, 0.708]], "relaxed_in": "r²SCAN", "starting_structure": "a calculated one from the Materials Project"}, "values": {"host_band_gap_eV": 8.96, "stable_charges": [1, 0], "further_charges_may_be_stable": true, "transition_levels": [{"charges": "+1/0", "above_valence_band_eV": null, "below_conduction_band_eV": null}]}, "ground_state": {"method": "r²SCAN", "program": "our DFT code", "energy_above_hull_meV_per_atom": 1, "magnetic_order": "none"}, "notes_on_the_results": {"notes": ["VASP then ran HSE06 on two of the defect's structures and on the perfect cell, with the atoms held. Those are the states that were stable in r²SCAN or might become so, and the hybrid hasn't tested any other charge. The valence-band top is the perfect cell's highest level, moved by r²SCAN's step from its k-point to the true top, and the gap of 9.0 eV is HSE06's by our DFT code.", "As the Fermi level rises through the gap, the defect's charge goes from +1 to 0. (+1/0) isn't settled: at a charge of 0, the study in r²SCAN, with self-interaction taken out, traps its electron, and the hybrid binds it less than that study does, and by under 0.6 eV if at all, on a structure from that study. It isn't known whether the defect can turn negative.", "Counting from the valence-band top, the study from r²SCAN's energies, in the same gap, has (+1/0) at 7.95 eV. That study's energy at a charge of 0 isn't plain r²SCAN's, whose self-interaction tends to spread a carrier. The trapped electron's energy is taken from its orbital, as calculated in the same structure without that carrier. Not all of that study's levels are settled.", "At a charge of +1, it has 8 F at 2.50 to 2.96 Å and 1 K at 2.66 Å, and one K atom has moved 1.1 Å away from it.", "With self-interaction taken out, the study in r²SCAN traps an electron 1.02 eV from the conduction-band bottom, at a charge of 0. Methods can differ by half an eV or more on such a carrier, even on one structure.", "These further numbers aren't settled. A state at a charge of 0 isn't counted, since a carrier is bound less than in r²SCAN with its self-interaction taken out. If it is counted, then by HSE06's own states, at +1 and 0, (+1/0) lies 0.23 eV below the conduction-band bottom.", "No starting structure put a second electron into the first one's distortion, so a state with two may lie lower than any here, which would deepen its level or add one.", "HSE06 often makes so wide a gap too narrow, by a few tenths of an eV or, in the widest, by over 2 eV, so levels may lie further from one edge or both than is given, and one just inside the true gap may be missed.", "The remaining notes are on the crystal's structure and ground state.", "Learned potentials relaxed some other structures of this formula and put them higher, and DFT didn't calculate them, so one may still be lower."], "on_the_method": {"known_error": "This sort of defect wasn't checked systematically, but donors' levels deeper than 0.1 eV were 0.3 eV from measured ones on average, and anion vacancies' 0.5 eV."}}, "run_times": {"this_property": ["Our DFT code, r²SCAN single point (20 atoms, 36 k-points): 8 s on 4 vCPUs (AMD EPYC).", "Our DFT code, HSE06 single point with band energies (20 atoms, 3×3×3 k-mesh, bands at 2 k-points): 80 s on 16 vCPUs (AMD EPYC).", "Our DFT code, r²SCAN single point with band energies (20 atoms, 64 k-points, bands at 4 k-points): 18 s on 4 vCPUs (AMD EPYC).", "Our DFT code, r²SCAN DFPT Γ-point phonons, permittivity and Born charges with their ground state (20 atoms, 36 k-points, further k-points of its own for the field's response): 34 s on 16 vCPUs (AMD EPYC).", "pydefect, finite-size charge corrections, 10 runs: 2 to 4 s each on 4 vCPUs, summing to 25 s.", "Its runs, timed or not, include those on the perfect crystal, and the semilocal search for the defect's structures."]}}